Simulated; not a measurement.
{"formula": "LiNbO3", "space_group": "Pnma", "property": "band gap under pressure", "method": {"name": "r²SCAN, from cells of slightly less and more volume with the shape and atoms relaxed, at 0 K", "program": "dft", "known_error": "In our tests of r²SCAN on nine mostly stiff crystals without moments, the gap's dE/d ln V was on average 1.0 eV from the measured one and its dE/dP 7 meV per GPa, though a soft crystal's error per GPa can be many times that."}, "notes": ["The remaining notes are on the crystal's structure and ground state.", "The gap in r²SCAN is typically 20 to 30% too narrow, by our tests."], "caution": "Some of these results are doubtful; see the notes after them.", "structure": {"cell": {"a": 5.411, "b": 7.534, "c": 5.174}, "sites": [["Li", "4c", 0.0055, 0.25, 0.4994], ["Nb", "4a", 0, 0, 0], ["O", "4c", 0.4662, 0.25, 0.6177], ["O", "8d", 0.1903, 0.5597, 0.6843]], "relaxed_in": "r²SCAN", "starting_structure": "a calculated one from the Open Quantum Materials Database"}, "values": {"gap_slope_with_pressure_meV_per_GPa": 19.1, "gap_slope_with_log_volume_eV": -2.21, "least_direct_gap_slope_with_log_volume_eV": -0.26, "hydrostatic_bulk_modulus_GPa": 116}, "measured": ["Measured on LiNbO3 (trigonal, R3c): bulk modulus 117.38 GPa (single crystal, 298 K, Hill average of single-crystal constants, adiabatic, ultrasonic pulse).", "Measured on LiNbO3 (trigonal, R3c): bulk modulus 114.9 GPa (single crystal, 293 K, Hill average of single-crystal constants, adiabatic, resonance).", "Measured on LiNbO3 (R3c): bulk modulus 112 GPa."], "ground_state": {"method": "r²SCAN", "program": "dft", "energy_above_hull_meV_per_atom": 38, "band_gap_eV": 2.99, "magnetic_order": "none"}, "notes_on_the_results": {"notes": ["With 2% less and more volume (steps of 0.02 in ln V), and the shape and atoms relaxed, the pressure changes by +2.43 and −2.20 GPa, which is a bulk modulus of 116 GPa. Each 1% of volume changes a by 0.37%, b by 0.28% and c by 0.35%.", "The r²SCAN gap changes by +43 meV when squeezed and by −45 meV when stretched, so dE/d ln V is −2.21 eV and dE/dP is 19.1 meV per GPa.", "The least direct gap changes by +3 meV when squeezed and by −7 meV when stretched, so its dE/d ln V is −0.26 eV and its dE/dP is 2.3 meV per GPa. The two sides differ, so that slope is rough.", "A slope of under 1 eV in the volume is within the method's error, so even its sign is unsure.", "The remaining notes are on the crystal's structure and ground state.", "The crystal lies 38 meV per atom above another structure of this formula, a measured one (COD 2101175) in space group R3c."]}, "run_times": {"this_property": ["r²SCAN relaxation in a fixed cell, 6 runs (20 atoms, 200 k-points): from 7 s (3 steps) to 49 s (5 steps) on 16 vCPUs, summing to 2.4 min.", "r²SCAN single point with band energies, 2 runs (20 atoms, 54 k-points, bands at 44 k-points): 21 s each on 4 vCPUs (Intel Xeon).", "r²SCAN single point with band energies (20 atoms, 54 k-points, bands at 56 k-points): 9 s on 16 vCPUs (Intel Xeon).", "Together these used 44 vCPU-minutes."]}}